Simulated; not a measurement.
{"formula": "YB2", "space_group": "P6/mmm", "property": "dilute substitutional solute", "of": {"solute": "Ta", "on_the_site_of": "Y"}, "method": {"name": "r²SCAN supercell, relaxed in a fixed cell and corrected for its strain", "program": "our DFT code", "known_error": "In pure non-magnetic metals, plain r²SCAN missed 22 measured heats of solution by 0.13 eV on average and up to 0.5, 32 changes of volume by 0.6 Å³ and up to 3.8, with transition metals' the worst, and 18 bindings with a vacancy by 0.07 eV and up to 0.2, and all three heats at saturation were 0.3 to 0.7 eV too high; no compound was checked."}, "notes": ["One atom of Ta took the place of one of Y in a supercell of 54 atoms that repeats every 9.6 Å, and the atoms were relaxed in the fixed cell."], "structure": {"cell": {"a": 3.299, "c": 3.866}, "sites": [["Y", "1a", 0, 0, 0], ["B", "2d", "1/3", "2/3", 0.5]], "relaxed_in": "r²SCAN", "starting_structure": "a measured one from the Crystallography Open Database"}, "values": {"replaces": "Y", "heat_of_solution_from_its_element_eV": -0.4, "chemical_potential_of_the_replaced_atom_for_that_heat_from_its_element_eV": -0.08, "heat_of_solution_at_saturation_eV": 0.64, "change_of_volume_Å3_per_solute_atom": -11.8, "strongest_binding_with_a_neighbouring_vacancy_that_is_not_rare_at_that_chemical_potential_eV": -0.43, "that_vacancy_is_of": "B"}, "ground_state": {"method": "r²SCAN", "program": "our DFT code", "energy_above_hull_meV_per_atom": 0, "magnetic_order": "none"}, "repeats": [{"of": "a solute", "report": ["Ta as a solute, by VASP in r²SCAN, with the atoms where our DFT code left them, and our DFT code's values in brackets: its heat of solution is −0.37 eV (−0.40), its heat at saturation is 0.66 eV (0.64), it changes the volume by −11.8 Å³ (−11.8) and its binding energy with the vacancy is −0.43 eV (−0.43).", "Only the sites that gave those values were repeated. The repeat keeps the first calculation's atoms and supercell, so it doesn't show whether a lower form was missed, or test the supercell's size. It takes the first calculation's corrections for finer k-points and for the cell's swelling, its bulk modulus, and its chemical potentials as counted from the elements."], "run_times": {"this_calculation": ["Our DFT code, r²SCAN single point (3 atoms, 486 k-points): 4 s on 4 vCPUs (AMD EPYC)."]}}], "notes_on_the_results": {"notes": ["Its heat of solution on Y is −0.40 eV, counted from bcc Ta (space group Im-3m), so dissolving it gives off heat. That is for the growth of the host that favours the solute most, with a chemical potential, counted from the element at 0 K, of −0.08 eV for Y, in equilibrium with solid Y₂B₅ (structure by analogy). At saturation the heat on Y is 0.64 eV, with chemical potentials, counted from the elements at 0 K, of −0.96 eV for Ta and 0.00 eV for Y, in equilibrium with solid YTaB₄ from OQMD. That heat depends on how stable solid YTaB₄ really is, for which only a predicted structure was used. The higher the heat at saturation, the less dissolves there. The other elements' sites weren't calculated, and may be cheaper.", "Relaxing moves the nearest atoms: 12 B by 0.08 Å inwards. The Ta stays on the site, and as nearest neighbours has 12 B at 2.63 Å. By the cell's stress and the host's bulk modulus, each atom of Ta would shrink the crystal by 11.8 Å³, or 97% of a mean atom's volume. For the fixed cell's strain, 0.07 eV has been taken off its energy there. For a large misfit, larger cells changed the heats by up to 0.2 eV in our three tests, and may change them by more. The Ta has next to no moment.", "Its binding energy with a vacancy of B at 2.71 Å is −0.43 eV, so they repel. There the Ta, which is on Y, moves 0.14 Å away from the empty site. With other neighbours it is 0.09 eV for Y at 3.87 Å and −0.26 eV for Y at 3.30 Å. Each is counted from the solute and the vacancy in cells of their own, with every cell corrected for its strain. A lone vacancy takes 1.50 eV on B and 4.43 eV on Y, in the growth for which the heat of solution is given. A kind that takes over 0.3 eV more than the cheapest is rare, and its binding doesn't count.", "No site between the atoms was calculated. Each cell was relaxed again after the Ta, or a lone vacancy's neighbour, had been pushed 0.3 Å off its place, so that no symmetry could hold it. That gained no more than 0.02 eV. A lower form may still have been missed. Zero-point motion and the entropy of vibrations are left out."]}, "run_times": {"this_property": ["Our DFT code, r²SCAN single point, 3 runs (3 atoms, 3,888 k-points): 7 to 8 s each on 4 vCPUs (AMD EPYC), summing to 23 s.", "Our DFT code, r²SCAN single point, 10 runs: from 14 s (54 atoms, 3×3×3 k-mesh, spin-polarised) to 76 s (53 atoms, 6×6×6 k-mesh) on 16 vCPUs (AMD EPYC), summing to 6.6 min.", "Our DFT code, r²SCAN relaxation in a fixed cell, 18 runs (3×3×3 k-mesh): from 9 s (54 atoms, 3 steps) to 47 s (53 atoms, 5 steps) on 16 vCPUs (AMD EPYC), summing to 7.0 min.", "Its runs, timed or not, include those on the perfect crystal, but not any shared ones behind its elements' energies and its competing phases."]}}